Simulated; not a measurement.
{"material": "amorphous Al₇₀Si₂₂Ti₈ oxide", "nominal_atomic_percent": {"Al": 26.42, "O": 62.26, "Si": 8.3, "Ti": 3.02}, "how_its_cells_were_made": "The learned potential PET-MAD-S 1.6 cooled 6 melts of about 98 atoms (starting temperature 3700 to 4200 K) at 82 to 92 K/ps, with its pressure corrected to DFT's, to 45% of their starting temperature, and then to 300 K in a few ps. VASP, in r²SCAN+rVV10 without spin, then relaxed each glass's atoms and volume at 0 K. Springs kept the hot anions from pairing. So fast a quench leaves more disorder than a real glass has, and the composition may really crystallise or unmix.", "cell": "Number 2 of 6. One cell's values scatter about the glass's.", "atoms_in_the_cell": {"Al": 26, "O": 61, "Si": 8, "Ti": 3}, "structure": {"method": "A learned potential's quench, last relaxed in r²SCAN+rVV10 by our DFT code.", "cubic_cell_side_angstrom": 10.326, "positions_angstrom": {"Al": [[3.46, 10.23, 2.24], [3.29, 7.67, 1.09], [3.97, 6.73, 8.62], [0.12, 0.71, 9.89], [3.22, 7.94, 5.95], [0.87, 3.4, 9.03], [9.64, 0.25, 2.62], [1.22, 8.19, 9.15], [4.24, 5.3, 5.68], [6.46, 1.33, 9.08], [4.05, 0.38, 5.01], [1.83, 4.01, 3.99], [4.34, 5.77, 2.88], [6.48, 7.26, 0.83], [10.21, 3.03, 1.78], [5.29, 8.42, 4.17], [9.69, 6.31, 4.32], [7.77, 4.81, 1.98], [2.4, 4.66, 1.07], [8.07, 9.63, 0.67], [7.31, 1.67, 1.81], [1.95, 0.29, 7.6], [0.59, 8.65, 6.23], [2.58, 2.73, 6.72], [1.23, 8.35, 3.38], [1.09, 1.01, 4.5]], "O": [[4.83, 9.82, 3.27], [9.43, 0.91, 8.43], [2.19, 8.74, 7.26], [4.09, 4.04, 1.27], [9.39, 5.28, 1.35], [6.38, 9.07, 0.73], [6.95, 4.38, 8.29], [4.99, 7.1, 1.78], [7.5, 1.06, 0.13], [5.35, 7.64, 9.36], [5.75, 2.21, 2.17], [3.43, 4.69, 4.16], [2.73, 7.38, 9.65], [7.93, 0.18, 2.47], [8.22, 7.62, 1.37], [8.25, 5.45, 3.81], [9.06, 5.15, 6.64], [2.78, 6.15, 1.92], [0.05, 7.1, 2.84], [0.31, 7.5, 0.19], [1.3, 4.17, 7.14], [4.47, 9.09, 5.65], [8.5, 6.35, 8.93], [5.35, 2.55, 9.93], [9.48, 3.82, 8.78], [9.84, 10.11, 0.94], [4.39, 5.13, 9.09], [8.35, 3.12, 1.93], [2.38, 8.75, 2.2], [0.35, 2.32, 0.22], [3.19, 0.99, 6.52], [1.34, 9.97, 9.22], [0.26, 9.73, 3.78], [0.63, 0.17, 6.19], [6.98, 8.12, 4.45], [3.69, 6.52, 6.89], [6.0, 5.16, 5.7], [7.25, 3.23, 4.87], [1.74, 2.64, 5.07], [8.29, 8.98, 9.36], [5.34, 1.56, 5.18], [3.91, 9.32, 0.54], [6.08, 4.92, 3.03], [1.74, 2.02, 8.2], [0.04, 1.78, 3.1], [9.62, 2.67, 6.05], [7.62, 7.91, 7.06], [0.43, 4.94, 4.79], [4.14, 3.65, 6.55], [4.36, 6.9, 4.38], [10.22, 8.01, 7.82], [5.4, 10.32, 8.83], [1.34, 3.91, 2.32], [2.66, 0.48, 3.87], [8.27, 10.11, 5.8], [7.01, 1.84, 7.46], [1.7, 7.82, 5.0], [1.75, 4.58, 9.87], [9.46, 7.79, 5.3], [6.75, 5.45, 0.6], [3.37, 1.43, 1.33]], "Si": [[10.3, 4.13, 6.22], [9.69, 6.87, 1.29], [5.21, 9.2, 9.93], [8.5, 4.91, 8.2], [4.55, 2.47, 1.17], [8.63, 7.85, 8.33], [7.98, 8.54, 5.61], [6.9, 4.74, 4.44]], "Ti": [[5.79, 4.41, 9.71], [8.83, 1.22, 6.85], [5.92, 2.83, 6.15]]}}, "density": {"method": "The volume that VASP's r²SCAN+rVV10 gave after the learned potential's quench.", "known_error": "It was 4% from the measured density (root mean square) in 45 oxide glasses and dense films.", "g_per_cm3": 3.08}, "thermal_conductivity": {"method": "Calculated by the harmonic theory of Allen and Feldman, in r²SCAN+rVV10 without spin, by our plane-wave PAW DFT code. That relaxed the cell's atoms again at its volume, to 0.003 eV/Å, and found its force constants by perturbation theory, at 500 eV and Γ. They were interpolated to 4×4×4 wavevectors, with the long-ranged forces of the Born charges. A mode's diffusivity sums its couplings to the others by the heat flux, and we gave that sum's delta function a Gaussian's standard deviation of 1.5 meV, which is four spacings of the lower half of the modes. The modes have Bose–Einstein statistics, and the structure is frozen at every temperature. Anharmonicity, the long free paths of sound waves, any electrons' heat and a film's interfaces are left out.", "known_error": "It usually reads low, and it failed its check on films. For about 55 bulk oxide glasses at room temperature, it gave a median 0.8 of the measured value, and 0.65 to 1.1 for eight in ten. About a quarter of those were measured as diffusivities, which we multiplied by our own heat capacities. For 19 oxide and nitride films the median was 0.8 too, but that range was 0.5 to 1.6, and it predicted the changes between one laboratory's films no better than assuming none. In–Zn and In–Ga–Zn oxides read 0.45 to 0.75, and no oxide of Hf or Zr could be checked. Other temperatures are nearly unchecked, and the cold values can be much lower still, as Si₃N₄'s was at 100 K.", "at_300_k_w_per_m_k": 1.24, "along_x_y_and_z_at_300_k_w_per_m_k": [1.2, 1.3, 1.21], "by_temperature_w_per_m_k": {"100 K": 0.508, "150 K": 0.777, "200 K": 0.979, "250 K": 1.13, "300 K": 1.24, "400 K": 1.38, "500 K": 1.46, "600 K": 1.51}}, "dielectric_response": {"method": "Perturbation theory in r²SCAN+rVV10 by our DFT code, on a shifted 2×2×2 mesh, with the ions' part from the harmonic modes at Γ. One soft mode can dominate that part in a cell.", "known_error": "These weren't themselves checked against measurements. In 356 oxide cells both constants were a median 2% above those of a method in VASP, whose static constant erred by about 25% against measured oxides. That one was 1.6 to 1.8 times too high for five of nine films with much La or Zr, and only 0.4 to 0.6 of the four highest measured constants, those of Nb₂O₅, SrTa₂O₆, LaLuO₃ and a bismuth borate.", "electronic_dielectric_constant": 2.86, "static_dielectric_constant": 8.98, "mean_born_charges_e": {"Al": 2.82, "O": -1.8, "Si": 3.2, "Ti": 3.69}}, "run_times": ["r²SCAN+rVV10 relaxation, perturbation theory with a field and Allen–Feldman sums in our DFT code (98 atoms): 340 s on 16 vCPUs (AMD EPYC)."]}